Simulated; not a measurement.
{"formula": "YSc2Au6", "space_group": "C2/m", "property": "relaxed structure and formation energy", "method": {"name": "r²SCAN", "program": "our DFT code", "known_error": "On alloys and other crystals with few anions or none in our tests, it missed measured formation enthalpies by 0.05 eV per atom and volumes by 1.5% on average. Its competing phases and elements may have used any of our builds. Put on one zero, their energies agreed within 0.13 meV per atom in nine of ten, but about one magnetic run in fifty ended in another state."}, "notes": ["A learned potential took the relaxation's first steps, and DFT finished it. No distortion of lower symmetry was looked for, except any that an order of spins or orbitals brings, so the crystal may be unstable against one.", "The values with spin–orbit coupling rest on a further run, with no atom moved. All the others leave it out. In our tests on six compounds, our DFT code and VASP differed by 0.01 eV per atom on average in the coupling's effect on the formation energy.", "The hull is built from a list of measured and predicted phases of these elements, in the same method. Most of those were relaxed by a learned potential and then loosely by DFT, which in a few left the potential's cell as it was.", "In our tests the cohesive energies of 22 transition metals missed by 0.4 eV per atom on average, and a compound carries its elements' errors in proportion.", "The states at the Fermi level are averaged over about 0.1 eV.", "A label such as Au1 counts that element's sites, in the structure's order.", "The formation energy is relative to hcp Y (ferromagnetic in r²SCAN, unlike the real metal; the moments lower that metal by about 40 meV per Y atom), hcp Sc (ferromagnetic in r²SCAN, unlike the real metal; the moments lower that metal by about 40 meV per Sc atom) and fcc Au.", "Our list of phases has no other structure of this formula, so none was compared."], "values": {"formation_energy_eV_per_atom": -0.792, "energy_above_hull_meV_per_atom": 96, "cohesive_energy_eV_per_atom": 4.43, "band_gap_eV": 0.0, "states_at_fermi_level_per_eV_per_atom": 0.44, "unenhanced_sommerfeld_coefficient_mJ_per_K2_per_mol_of_atoms": 1.03, "density_g_per_cm3": 12.98, "volume_Å3_per_atom": 19.34, "magnetic_order": "none", "formation_energy_with_spin_orbit_eV_per_atom": -0.808, "band_gap_with_spin_orbit_eV": 0.0, "states_at_fermi_level_with_spin_orbit_per_eV_per_atom": 0.43, "dimensions_of_bonding": 3, "is_polar": false, "nearest_neighbours_Å": {"Au–Au": 2.87, "Y–Au": 2.9, "Sc–Au": 2.91}, "neighbours": {"Y": "10 Au at 2.90 to 3.00 Å and 4 Sc at 3.63 Å", "Sc": "10 Au at 2.91 to 2.99 Å, 2 Y at 3.63 Å and 2 Sc at 3.63 Å", "Au1": "5 Au at 2.87 to 3.04 Å, 3 Y (1 at 2.90, 1 at 2.96 and 1 at 2.98 Å) and 2 Sc at 2.94 Å", "Au2": "4 Sc at 2.91 to 2.99 Å, 5 Au (2 at 2.92, 2 at 2.96 and 1 at 3.00 Å) and 1 Y at 3.00 Å"}, "lowest_mixture_of_other_formulas": [{"formula": "ScAu2", "space_group": "I4/mmm", "share_of_atoms": 0.667, "formation_energy_eV_per_atom": -0.874, "structure_is_from": "the Materials Project"}, {"formula": "YAu2", "space_group": "I4/mmm", "share_of_atoms": 0.333, "formation_energy_eV_per_atom": -0.919, "structure_is_from": "the Materials Project"}], "energy_above_that_mixture_meV_per_atom": 96}, "structure": {"cell": {"a": 5.075, "b": 15.436, "c": 5.102, "beta": 119.42}, "sites": [["Y", "2a", 0, 0, 0], ["Sc", "4h", 0, 0.334, 0.5], ["Au", "4i", 0.3436, 0, 0.6699], ["Au", "8j", 0.1656, 0.1693, 0.8284]], "relaxed_in": "r²SCAN", "before_relaxation": {"source": "a calculated one from the Alexandria database", "space_group": "C2/m", "cell": {"a": 5.118, "b": 15.535, "c": 5.146, "beta": 119.36}, "sites": [["Y", "2a", 0, 0, 0], ["Sc", "4h", 0, 0.3342, 0.5], ["Au", "4i", 0.3434, 0, 0.6699], ["Au", "8j", 0.1658, 0.1695, 0.8282]]}}, "notes_on_the_results": {"notes": ["No lower state came from starting with parallel or opposed spins."]}, "run_times": {"relaxation_and_ground_state": ["The learned potential PET-MAD, first guess at the structure, which DFT may not use (9 atoms): 10 s on 4 vCPUs (AMD EPYC).", "Our DFT code, r²SCAN single point, 2 runs (9 atoms): 18 s (60 k-points, spin-polarised) and 28 s (192 k-points, light settings) on 4 vCPUs (Intel Xeon).", "Our DFT code, r²SCAN single point, 9 runs: from 11 s (9 atoms, 192 k-points, spin-polarised, light settings) to 24 s (9 atoms, 600 k-points) on 16 vCPUs (Intel Xeon), summing to 2.5 min.", "Our DFT code, r²SCAN relaxation (9 atoms, 240 k-points, 4 steps): 21 s on 16 vCPUs (Intel Xeon).", "Our DFT code, r²SCAN single point with band energies (9 atoms, 320 k-points, bands at 432 k-points): 31 s on 16 vCPUs (Intel Xeon).", "Our DFT code, r²SCAN single point with density of states (9 atoms, 120 k-points, 960-point k-mesh for the density of states): 20 s on 16 vCPUs (Intel Xeon).", "Our DFT code, r²SCAN+SOC single point with density of states (9 atoms, 120 k-points, 960-point k-mesh for the density of states): 57 s on 16 vCPUs (Intel Xeon).", "Together these used 78 vCPU-minutes."]}}